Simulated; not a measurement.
{"formula": "MgV3O7", "space_group": "Pnma", "property": "band gap and magnetic moments under pressure", "method": {"name": "r²SCAN+U (U = 1 eV on V), from cells of slightly less and more volume with the shape and atoms relaxed, at 0 K", "program": "dft", "known_error": "In our tests of r²SCAN on nine mostly stiff crystals without moments, the gap's dE/d ln V was on average 1.0 eV from the measured one and its dE/dP 7 meV per GPa, though a soft crystal's error per GPa can be many times that, and those tests say nothing of a magnet's slopes."}, "notes": ["The remaining notes are on the crystal's structure and ground state.", "r²SCAN+U can choose the wrong magnetic order, or give one to a crystal that really has none.", "A U can give moments to a compound with one d electron that really has none, as it does the metal SrVO₃, and VO₂, whose ions really pair."], "caution": "Some of these results are doubtful; see the notes after them.", "values": {"gap_slope_with_pressure_meV_per_GPa": null, "gap_slope_with_log_volume_eV": null, "least_direct_gap_slope_with_log_volume_eV": -0.54, "log_moment_slope_with_log_volume": 0.09, "hydrostatic_bulk_modulus_GPa": 74.8}, "structure": {"cell": {"a": 9.985, "b": 10.062, "c": 5.241}, "sites": [["Mg", "4c", 0.0822, 0.25, 0.1583], ["V", "4c", 0.2869, 0.25, 0.7026], ["V", "8d", 0.1813, 0.5265, 0.7124], ["O", "4c", 0.4492, 0.25, 0.68], ["O", "8d", 0.0329, 0.5923, 0.7267], ["O", "8d", 0.2144, 0.121, 0.9522], ["O", "8d", 0.2158, 0.1188, 0.4698]], "relaxed_in": "r²SCAN+U (U = 1 eV on V)", "starting_structure": "a calculated one from the Alexandria database"}, "ground_state": {"method": "r²SCAN+U", "program": "dft", "energy_above_hull_meV_per_atom": 30, "band_gap_eV": 2.23, "magnetic_order": "antiferromagnetic", "kind_of_order_is_decided_in_this_method": false}, "notes_on_the_results": {"notes": ["With 2% less and more volume (steps of 0.02 in ln V), and the shape and atoms relaxed, in the same magnetic order, the pressure changes by +1.58 and −1.41 GPa, which is a bulk modulus of 74.8 GPa. Each 1% of volume changes a by 0.52%, b by 0.16% and c by 0.32%.", "The r²SCAN+U gap changes by +7 meV when squeezed and by −17 meV when stretched. Those make no single slope. The squeezed side alone gives a dE/d ln V of −0.33 eV and the stretched side −0.83, and neither counts as a result.", "The least direct gap changes by +8 meV when squeezed and by −14 meV when stretched, so its dE/d ln V is −0.54 eV and its dE/dP is 7.3 meV per GPa. The two sides differ, so that slope is rough.", "The integral of the spin density's size, which is 0.34 μB per atom, changes by −0.22% when squeezed and by +0.14% when stretched, so d ln m/d ln V is 0.09.", "A slope of under 1 eV in the volume is within the method's error, so even its sign is unsure.", "The remaining notes are on the crystal's structure and ground state.", "The magnetic order is undecided, since the lowest states are too close to rank with confidence."]}, "run_times": {"this_property": ["r²SCAN+U relaxation in a fixed cell, 8 runs (44 atoms, 72 k-points, spin-polarised): from 1.7 min (2 steps) to 4.7 min (6 steps) on 16 vCPUs (AMD EPYC), summing to 29 min.", "r²SCAN+U single point with band energies, 3 runs (44 atoms, 72 k-points, spin-polarised): from 75 s (bands at 21 k-points) to 85 s (bands at 19 k-points) on 16 vCPUs (AMD EPYC), summing to 4.0 min.", "Together these used 8.7 vCPU-hours."]}}